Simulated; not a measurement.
{"formula": "Tl4SnSe3", "space_group": "I4/mcm", "property": "plasma frequency and Fermi velocity", "method": {"name": "r²SCAN+rVV10", "program": "The DFT code and BoltzTraP2 26.3.1", "known_error": "In our tests on 28 metals, its plasma frequencies missed the measured ones by 13% in the median and were mostly too high, most of all in the magnets Fe and FeSn, at 1.7 and 2.6 times the measured."}, "notes": ["The remaining notes are on the crystal's structure and ground state.", "A real form can lie above another if it is made at high pressure or temperature. DFT can also misrank two forms, as r²SCAN puts rutile above anatase, and hcp Co above bcc.", "The ground state's two gaps alone don't show whether spin–orbit coupling has inverted the bands."], "caution": "Some of these results are doubtful; see the notes after them.", "values": {"plasma_frequency_eV": null, "rms_fermi_velocity_1e5_m_per_s": null, "resistivity_times_mean_free_path_1e-16_ohm_m2": null}, "structure": {"cell": {"a": 8.425, "c": 12.521}, "sites": [["Tl", "16l", 0.1481, 0.6481, 0.1573], ["Sn", "4c", 0, 0, 0], ["Se", "4a", 0, 0, 0.25], ["Se", "8h", 0.3339, 0.8339, 0]], "relaxed_in": "r²SCAN+rVV10", "starting_structure": "a calculated one from the Materials Project"}, "ground_state": {"method": "r²SCAN+rVV10", "program": "dft", "energy_above_hull_meV_per_atom": 35, "magnetic_order": "none"}, "notes_on_the_results": {"notes": ["The sums over the Fermi surface are at 300 K, without spin–orbit coupling. The plasma frequency is Drude's, unscreened. All electrons are taken to have one mean free path λ, which isn't calculated. Correlations that make electrons heavier are left out. The figures below failed a check, so they are only a guide, and aren't given as values.", "The plasma frequency is 0.19 eV in the ab plane and 0.40 along c, with a root mean square of 0.28. The root-mean-square velocity is 4.22 × 10⁵ m/s. On their own k-mesh, these sums have 0.005 states per eV and atom at the Fermi level.", "The resistivity times λ is 5100 × 10⁻¹⁶ Ω m² in the ab plane and 1600 along c, with a harmonic mean of 3000. A product of over 999 isn't given as a value, since it is only rough, and the k-mesh's noise can make it far too low.", "With under 0.02 states per eV and atom at the Fermi level the sums are unsure, since the k-meshes may miss or misjudge such small pockets of carriers. The valence and conduction bands overlap by next to nothing, if at all, so the number of carriers depends strongly on the temperature.", "A plasma frequency under 0.2 eV may be mostly the k-mesh's noise.", "A check of the slopes at some points suggests that the interpolation makes the plasma frequency about 5% too low.", "The remaining notes are on the crystal's structure and ground state.", "The crystal lies 35 meV per atom above another structure of this formula, one from the Materials Project in space group P2_1.", "The ground state's bands, in r²SCAN+rVV10, touch or overlap only slightly, and that functional can close a real gap."]}, "run_times": {"this_property": ["r²SCAN+rVV10 single point with band energies, 26 runs (16 atoms, 5×5×5 k-mesh): from 9 s (bands at 27 k-points) to 3.9 min (bands at 1,743 k-points) on 16 vCPUs, summing to 40 min.", "BoltzTraP2, band interpolation and Boltzmann transport, 6 runs (16 atoms, 4 bands): from 2 s (27 irreducible k-points) to 37 s (2,393 irreducible k-points) on 4 vCPUs (AMD EPYC), summing to 51 s.", "BoltzTraP2, band interpolation and Boltzmann transport, 2 runs (16 atoms, 4 bands): 3.1 min (6,780 irreducible k-points) and 14 min (13,950 irreducible k-points) on 32 vCPUs (AMD EPYC).", "Together these used 20 vCPU-hours."]}}